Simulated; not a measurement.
{"formula": "C13H20BrNO4", "space_group": "P-1", "property": "refractive index and optical absorption", "method": {"name": "r²SCAN+rVV10 by independent particles, moved to HSE06's gap, without excitons, local fields, phonons or spin–orbit coupling", "program": "dft", "known_error": "In our tests on three crystals of molecules or rare-gas atoms the refractive index was 6 to 9% too high, partly because their relaxed cells are denser than the measured ones."}, "notes": ["Local fields, which are strong in a molecule or a molecular ion, would lower the index most along its bonds, and can halve the birefringence, though they hardly changed a carbonate's.", "The onsets rest on HSE06's gap, which is too narrow in such crystals, and leave out excitons, which lower a real edge and so take back much of that error, or reverse it. In our two tests, that gap lay 0.3 and 0.4 eV above the measured edge of absorption.", "Coordinates of k are in the reciprocal axes of the conventional cell.", "The remaining notes are on the crystal's structure and ground state.", "In a crystal of molecules, the gap in r²SCAN+rVV10 was typically 35 to 45% narrower than by G₀W₀ in our tests."], "values": {"refractive_index_at_long_wavelengths": 1.64, "electronic_permittivity": 2.69, "refractive_index_at_589_nm": 1.66, "refractive_index_at_589_nm_by_polarisation": {"at 36° from c": 1.57, "at 44° from b": 1.66, "at 42° from a": 1.75}, "birefringence_at_long_wavelengths": 0.158, "birefringence_at_589_nm": 0.172, "abbe_number": 45, "onset_of_direct_absorption_at_1_per_μm_eV": 4.96, "onset_above_band_gap_eV": 0.16, "onset_of_direct_absorption_at_10_per_μm_eV": 5.14, "direct_absorption_at_589_nm_per_μm": 0, "efficiency_of_an_ideal_solar_cell_0.5_μm_thick_by_direct_absorption_percent": 0.0}, "structure": {"cell": {"a": 8.654, "b": 9.003, "c": 10.426, "alpha": 103.79, "beta": 112.41, "gamma": 102.16}, "sites": [["C", "2i", 0.0247, 0.4155, 0.2093], ["C", "2i", 0.0544, 0.532, 0.3488], ["C", "2i", 0.1266, 0.0231, 0.9001], ["C", "2i", 0.1397, 0.3376, 0.5811], ["C", "2i", 0.1467, 0.6386, 0.8875], ["C", "2i", 0.2511, 0.5667, 0.8214], ["C", "2i", 0.2578, 0.0478, 0.5583], ["C", "2i", 0.2958, 0.1013, 0.0434], ["C", "2i", 0.3609, 0.234, 0.4373], ["C", "2i", 0.3673, 0.2153, 0.58], ["C", "2i", 0.3956, 0.6953, 0.814], ["C", "2i", 0.4432, 0.7375, 0.3021], ["C", "2i", 0.446, 0.2144, 0.0344], ["H", "2i", 0.0253, 0.9358, 0.9074], ["H", "2i", 0.1309, 0.3828, 0.1933], ["H", "2i", 0.1214, 0.0124, 0.4747], ["H", "2i", 0.1452, 0.9663, 0.8053], ["H", "2i", 0.2071, 0.726, 0.9987], ["H", "2i", 0.2243, 0.1967, 0.3528], ["H", "2i", 0.2465, 0.7556, 0.6549], ["H", "2i", 0.2597, 0.044, 0.6626], ["H", "2i", 0.27, 0.1665, 0.1319], ["H", "2i", 0.3152, 0.4954, 0.8825], ["H", "2i", 0.3148, 0.9584, 0.5229], ["H", "2i", 0.3378, 0.0036, 0.0756], ["H", "2i", 0.3666, 0.6143, 0.2821], ["H", "2i", 0.379, 0.8195, 0.3377], ["H", "2i", 0.3991, 0.3027, -0.012], ["H", "2i", 0.4308, 0.3596, 0.4572], ["H", "2i", 0.4282, 0.1583, 0.3972], ["H", "2i", 0.4392, 0.6282, 0.7396], ["H", "2i", 0.4433, 0.745, 0.1993], ["H", "2i", 0.4845, 0.1428, 0.9585], ["O", "2i", 0.0272, 0.2488, 0.458], ["O", "2i", 0.1945, 0.6067, 0.4606], ["O", "2i", 0.3047, 0.3376, 0.6502], ["O", "2i", 0.3295, 0.8095, 0.76], ["N", "2i", 0.1129, 0.4576, 0.6739], ["Br", "2i", 0.017, 0.1873, 0.8498]], "relaxed_in": "r²SCAN+rVV10", "starting_structure": "a measured one from the Crystallography Open Database"}, "ground_state": {"method": "r²SCAN+rVV10", "program": "dft", "energy_above_hull_meV_per_atom": 176, "magnetic_order": "none"}, "notes_on_the_results": {"notes": ["Every transition is moved up by 1.16 eV, which makes the least direct gap 4.87 eV, as in HSE06. The band gap in HSE06 is 4.81 eV, and without phonons nothing is absorbed between the two.", "The transition across r²SCAN+rVV10's least direct gap, at the zone-boundary point k = (−0.5, 0.5, 0.5), is forbidden or nearly so: its Kane energy 2|p|²/m is under 0.01 eV. The first transition at that point whose mean Kane energy is 1 eV or more lies 1.42 eV higher.", "Some polarisation reaches 1 per μm at 4.94 eV, and at 5.99 eV all of them do, a spread of 1.05 eV. The first polarisation lies at 14° from a and the last at 37° from c, 77° apart.", "Up to 12 eV, the mean ε₂, smoothed by 0.1 eV, has peaks of 0.63 at 5.2 eV, 1.5 at 6.0 eV, 2.0 at 8.9 eV and 2.5 at 9.9 eV."]}, "run_times": {"this_property": ["HSE06 single point with band energies (78 atoms, 12 k-points, bands at 6 k-points): 41 s on 32 vCPUs (Intel Xeon).", "r²SCAN+rVV10 single point with independent-particle optics (78 atoms, 36 k-points, 283 bands, k·p interpolation between the k-points): 53 s on 16 vCPUs (Intel Xeon).", "r²SCAN+rVV10 single point with independent-particle optics (78 atoms, 36 k-points, 1 k-point for the optics, 113 empty bands): 58 s on 16 vCPUs (Intel Xeon).", "Together these used 51 vCPU-minutes."]}}